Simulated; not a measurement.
{"formula": "CaGeO3", "space_group": "Pnma", "property": "the elastic constants, and the bulk, shear and Young's moduli", "method": {"name": "small strains, starting from the crystal as relaxed in LAK", "program": "VASP 6.6.1", "run_in": "LAK", "as_run": ["VASP strained the relaxed crystal, in LAK."], "in_general": "The cell is strained slightly along each independent direction, its atoms are relaxed, and the elastic constants are read from the stresses, in the ground state's own method and magnetic order. The moduli are Hill's means for a dense polycrystal at 0 K. They say how a perfect crystal gives at first, and nothing of when it yields or breaks. Our DFT code, VASP or ABINIT gives the forces and stresses, and our own scripts fit the constants to them. Outside our DFT code they also relax the atoms, and they correct VASP's stress for its cutoff."}, "notes": ["VASP strained the relaxed crystal, in LAK."], "caution": "Some of these results are doubtful; see the notes after them.", "values": {"bulk_modulus_in_GPa": null, "shear_modulus_in_GPa": null, "Young's_modulus_in_GPa": null}, "structure": {"cell": {"a": 5.329, "b": 7.492, "c": 5.297}, "sites": [["Ca", "4c", 0.0368, 0.25, 0.4924], ["Ge", "4a", 0, 0, 0], ["O", "4c", 0.4861, 0.25, 0.5705], ["O", "8d", 0.2144, 0.5368, 0.7131]], "relaxed_in": "LAK", "starting_structure": "a calculated one from the Materials Project"}, "notes_on_the_results": {"notes": ["Stiffness: no reliable result. Two cells with opposite strains lie on average 0.15 meV per atom lower than they would if their stress were linear in the strain, so the stresses give no reliable elastic constants. That happens where the atoms are about to shift off their places, and any strain of that kind tips them.", "A linear fit to the stresses all the same gives, in GPa, C₁₁ = 332, C₁₂ = 120, C₁₃ = 101, C₂₂ = 321, C₂₃ = 138, C₃₃ = 328, C₄₄ = 130, C₅₅ = 91.4, C₆₆ = 148 (atoms relaxed under strains of about 1%, x along a and y in the plane of a and b). Hill's mean of those gives a bulk modulus of 189 GPa and a shear modulus of 113 GPa. These numbers may be far off, and don't count as results."]}, "run_times": {"this_calculation": ["The learned potential PET-OMat, finite-difference Hessian to precondition DFT's relaxation, 7 runs (20 atoms): 11 to 13 s each on 4 vCPUs (AMD EPYC), summing to 82 s.", "VASP, LAK relaxation in a fixed cell for the elastic constants, 7 runs (20 atoms, 96 k-points): from 8.4 min (3 steps) to 14 min (4 steps) on 16 vCPUs (AMD EPYC), summing to 77 min.", "Together these used 21 vCPU-hours."]}}